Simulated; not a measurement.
{"material": "amorphous Al₅₀Ti₅₀ oxide", "family": "amorphous high-κ oxides", "design": {"base": "Al", "second": "Ti", "second_percent": 50, "third": null, "third_percent": 0, "fourth": null, "fourth_percent": 0, "nitrogen": 0}, "nominal_atomic_percent": {"Al": 18.18, "O": 63.64, "Ti": 18.18}, "method": "One cell of this glass, which learned potentials quenched from the melt and DFT then relaxed. One cell's values scatter about the glass's. Springs kept the hot anions from pairing. So fast a quench leaves more disorder than a real glass has, and the composition may really crystallise or unmix. VASP then calculated the cells in r²SCAN+rVV10 at one k-point, without spin. A cell counts as relaxed if no force is over 0.15 eV/Å. A learned potential proposes how the ions follow a strain or a field, and directions in which it slides are pinned. That can leave one cell's modulus a fifth too high. The moduli are Voigt's averages, an upper bound. Neighbours are counted within 1.32 times the cation's usual distance to its three nearest anions, and their means are over the cations. The mean bond length averages each kind of bond's median. The formation energy is from the elements' crystals and molecules, whose runs had their own cutoff and k-meshes, with no correction. The electrons' responses are plain r²SCAN's. The spectrum is of independent electrons on a finer mesh, with the empty bands raised by HSE06's shift. Tauc's line is fitted where α is 30,000 to 200,000 per cm, and no gap is given where it ends well below the cells' lowest transitions. The index is at 633 nm, from ε∞ in a finite field, with that spectrum's dispersion.", "check_against_measurements": {"summary": "Against measurements on dense films and bulk glasses of oxides and oxynitrides, this method's mean error, and its root-mean-square error in a change, were: density 1% low and 5% (45 cases); Young's modulus 18% low and 21% (29 cases); index 1% high and 3% (34 cases); dielectric constant κ 3% low and 37% (76 cases); Tauc gap 13% low and 23% (31 cases, and 1 with no value). Over amorphous materials of all sorts, they were 1% high and 2% for 50 bond lengths, and 1% high and 13% for 53 coordination numbers. No formation energy or thermal conductivity was compared.", "properties": {"density": {"bar": "met", "least_change_taken_as_resolved": "12%"}, "Young's modulus": {"bar": "missed, with an error in a change of 21% (23% among films), against a bar of 11% and 64% for predicting no change", "least_change_taken_as_resolved": "26%"}, "refractive index": {"bar": "missed, with an error in a change of 4.1% among films, against a bar of 3.5% and 19% for predicting no change", "least_change_taken_as_resolved": "7%"}, "dielectric constant κ": {"bar": "missed, with an error in a change of 37% (45% among films), against a bar of 15% and 90% for predicting no change", "least_change_taken_as_resolved": "57%"}, "Tauc gap": {"bar": "missed, with an error in a change of 23%, against a bar of 9% and 39% for predicting no change", "least_change_taken_as_resolved": "26%"}, "mean bond length": {"bar": "missed, with an error in a change of 2.7% among films, against a bar of 2% and 22% for predicting no change", "least_change_taken_as_resolved": "4%"}, "mean coordination number": {"bar": "missed, with an error in a change of 13% (15% among films), against a bar of 10% and 69% for predicting no change", "least_change_taken_as_resolved": "17%"}}}, "atoms_in_the_cell": {"Al": 18, "O": 63, "Ti": 18}, "density_g_per_cm3": 3.721, "youngs_modulus_gpa": 157.536, "mean_coordination": 5.361, "mean_bond_length_angstrom": 1.899, "formation_energy_ev_per_atom": -3.241, "static_dielectric_constant": 19.325, "refractive_index": 2.109, "tauc_gap_ev": 4.124, "bulk_modulus_gpa": 128.503, "shear_modulus_gpa": 60.793, "electronic_dielectric_constant": 4.249, "hse06_gap_between_levels_at_gamma_ev": 4.148, "failures": [], "structure_from_the_learned_potential": {"cubic_cell_side_angstrom": 10.188, "positions_angstrom": {"Al": [[5.815, 7.412, 3.288], [3.969, 2.296, 4.706], [8.364, 9.106, 6.062], [5.786, 10.121, 6.585], [6.585, 6.812, 0.116], [1.849, 4.062, 6.457], [2.688, 0.462, 2.512], [3.403, 4.854, 4.13], [1.889, 0.966, 9.996], [2.23, 1.525, 7.466], [5.632, 4.529, 6.467], [9.903, 0.2, 3.565], [0.614, 7.788, 4.885], [3.626, 3.732, 9.01], [6.528, 3.91, 3.479], [3.136, 7.645, 2.786], [4.371, 5.4, 1.312], [1.158, 8.482, 7.995]], "O": [[4.909, 8.572, 6.604], [0.608, 4.002, 5.179], [2.953, 2.508, 6.182], [2.271, 4.577, 8.108], [9.166, 6.099, 3.229], [4.929, 4.003, 4.772], [5.54, 0.958, 7.973], [1.692, 0.054, 8.275], [8.151, 0.248, 10.01], [7.626, 8.209, 0.54], [6.57, 5.874, 3.709], [1.612, 9.914, 1.15], [5.601, 5.287, 10.06], [4.285, 7.379, 4.335], [4.756, 0.736, 5.291], [9.57, 8.696, 7.398], [0.065, 4.198, 9.988], [9.732, 6.53, 5.707], [7.173, 9.196, 7.556], [2.765, 7.63, 0.964], [2.857, 7.887, 8.445], [2.67, 3.279, 3.793], [4.842, 6.144, 6.835], [4.293, 1.507, 3.048], [6.665, 2.092, 3.891], [9.489, 9.023, 2.267], [0.209, 1.736, 9.964], [5.501, 7.66, 9.11], [7.876, 5.633, 0.677], [6.681, 8.958, 3.168], [0.789, 2.54, 7.313], [7.231, 0.256, 5.431], [0.073, 8.605, 9.745], [7.92, 2.921, 9.749], [8.329, 1.801, 7.443], [7.369, 7.683, 5.572], [6.246, 0.697, 1.708], [5.021, 3.777, 7.947], [2.697, 5.502, 5.597], [6.557, 2.976, 6.448], [9.237, 4.44, 7.635], [1.371, 0.903, 3.583], [3.832, 9.324, 2.817], [1.823, 8.108, 6.17], [7.961, 4.032, 4.671], [2.843, 1.733, 1.205], [5.327, 7.031, 1.588], [2.908, 2.114, 8.964], [7.895, 3.642, 2.046], [3.089, 4.745, 0.218], [9.517, 1.704, 4.639], [5.4, 2.656, 10.038], [3.322, 5.795, 2.7], [5.402, 4.071, 2.072], [0.142, 3.495, 2.265], [1.449, 7.85, 3.326], [0.594, 6.571, 8.374], [7.841, 6.978, 8.574], [7.158, 5.567, 6.609], [4.17, 10.08, 10.126], [8.935, 1.097, 2.236], [9.68, 9.18, 4.846], [0.525, 6.349, 0.994]], "Ti": [[6.448, 2.379, 8.251], [0.71, 8.306, 1.285], [7.884, 2.146, 5.399], [9.567, 2.794, 8.383], [0.812, 2.858, 3.894], [3.576, 7.322, 6.092], [1.363, 5.351, 9.674], [7.774, 9.739, 1.513], [4.652, 1.352, 0.917], [8.467, 8.909, 9.042], [3.903, 8.283, 9.816], [9.376, 5.254, 1.718], [6.342, 7.304, 7.237], [9.222, 6.196, 7.509], [6.702, 4.009, 0.621], [8.089, 5.872, 4.819], [9.235, 2.409, 1.069], [5.752, 0.401, 3.653]]}}, "structure_relaxed_by_dft": {"cubic_cell_side_angstrom": 10.167, "positions_angstrom": {"Al": [[5.845, 7.389, 3.352], [3.96, 2.309, 4.702], [8.341, 9.083, 6.029], [5.761, 10.104, 6.576], [6.548, 6.818, 0.177], [1.848, 4.042, 6.46], [2.692, 0.489, 2.516], [3.39, 4.869, 4.129], [1.909, 0.949, 9.975], [2.254, 1.501, 7.451], [5.625, 4.525, 6.448], [9.882, 0.197, 3.551], [0.597, 7.746, 4.832], [3.637, 3.726, 9.007], [6.524, 3.898, 3.47], [3.175, 7.649, 2.766], [4.362, 5.4, 1.324], [1.135, 8.458, 7.95]], "O": [[4.881, 8.563, 6.604], [0.581, 4.005, 5.211], [2.962, 2.515, 6.185], [2.264, 4.557, 8.105], [9.201, 6.104, 3.24], [4.92, 4.013, 4.764], [5.513, 0.963, 7.965], [1.749, 0.019, 8.268], [8.121, 0.254, 9.966], [7.603, 8.207, 0.53], [6.585, 5.832, 3.718], [1.628, 9.9, 1.161], [5.59, 5.293, 10.05], [4.284, 7.367, 4.34], [4.738, 0.745, 5.28], [9.552, 8.759, 7.371], [0.064, 4.189, 10.015], [9.707, 6.521, 5.722], [7.144, 9.158, 7.531], [2.811, 7.634, 0.922], [2.836, 7.776, 8.333], [2.649, 3.292, 3.813], [4.84, 6.136, 6.823], [4.271, 1.542, 3.043], [6.635, 2.084, 3.874], [9.473, 9.013, 2.234], [0.216, 1.71, 9.944], [5.482, 7.653, 9.12], [7.861, 5.641, 0.71], [6.667, 8.954, 3.147], [0.793, 2.483, 7.294], [7.2, 0.244, 5.42], [0.092, 8.585, 9.699], [7.907, 2.908, 9.732], [8.302, 1.739, 7.427], [7.329, 7.661, 5.527], [6.209, 0.708, 1.681], [5.014, 3.774, 7.922], [2.674, 5.5, 5.599], [6.557, 2.976, 6.435], [9.189, 4.359, 7.641], [1.368, 0.905, 3.584], [3.857, 9.343, 2.814], [1.787, 8.1, 6.125], [7.969, 3.997, 4.651], [2.831, 1.754, 1.206], [5.344, 7.0, 1.656], [2.913, 2.114, 8.948], [7.885, 3.639, 2.039], [3.087, 4.739, 0.227], [9.495, 1.682, 4.64], [5.373, 2.684, 10.011], [3.295, 5.797, 2.691], [5.396, 4.07, 2.068], [0.141, 3.497, 2.299], [1.467, 7.851, 3.285], [0.565, 6.534, 8.342], [7.829, 6.967, 8.546], [7.155, 5.55, 6.592], [4.106, 10.074, 10.077], [8.908, 1.107, 2.231], [9.637, 9.128, 4.796], [0.553, 6.347, 0.99]], "Ti": [[6.433, 2.383, 8.233], [0.719, 8.298, 1.275], [7.853, 2.123, 5.375], [9.546, 2.709, 8.366], [0.796, 2.853, 3.928], [3.538, 7.311, 6.117], [1.365, 5.338, 9.656], [7.747, 9.738, 1.499], [4.626, 1.37, 0.887], [8.447, 8.899, 9.011], [3.861, 8.283, 9.706], [9.387, 5.251, 1.716], [6.332, 7.285, 7.22], [9.174, 6.109, 7.51], [6.7, 4.015, 0.622], [8.105, 5.835, 4.81], [9.24, 2.426, 1.076], [5.692, 0.385, 3.621]]}}, "run_times": ["melt and quench on the learned potential PET-MAD-S 1.6, 6 runs (99 atoms): 3,532 to 7,170 s each on 4 vCPUs (AMD EPYC, Intel Xeon).", "r²SCAN+rVV10 relaxation in VASP, 6 runs (99 atoms): 620 to 3,032 s each on 16 vCPUs (AMD EPYC, Intel Xeon).", "r²SCAN response to a field in VASP, 4 runs (99 atoms): 772 to 1,514 s each on 16 vCPUs (AMD EPYC, Intel Xeon).", "r²SCAN+rVV10 force constants in VASP, 4 runs (99 atoms): 579 to 993 s each on 16 vCPUs (AMD EPYC, Intel Xeon).", "r²SCAN+rVV10 elastic constants in VASP, 6 runs (99 atoms): 749 to 2,638 s each on 16 vCPUs (AMD EPYC, Intel Xeon).", "HSE06 levels in VASP, 4 runs (99 atoms): 141 to 248 s each on 16 vCPUs (AMD EPYC, Intel Xeon).", "r²SCAN optical spectrum in VASP, 4 runs (99 atoms): 389 to 445 s each on 16 vCPUs (AMD EPYC, Intel Xeon)."]}